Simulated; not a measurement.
{"formula": "Co2VAl", "space_group": "Fm-3m", "property": "vacancy", "of": {"defect": "Al vacancy", "charge": 0}, "method": {"name": "r²SCAN supercell, relaxed in a fixed cell", "program": "dft", "known_error": "In 25 pure metals the vacancy's energy was 0.3 eV from the measured one on average and up to 1.1 eV off; no alloy or metallic compound was checked, and of magnetic compounds only two oxides, whose O vacancies were 0.3 and 0.9 eV too high."}, "notes": ["It is in a ferromagnetic supercell of 64 atoms that repeats every 9.9 Å.", "In the compound the chemical potential of Al is at most its element's, and wherever it is lower, the vacancy costs less by as much.", "The remaining notes are on the crystal's structure and ground state.", "r²SCAN can give a metal moments that are too large, or that the real one lacks, and can choose the wrong order."], "values": {"formation_energy_with_its_atom_put_in_its_element_eV": 4.17, "the_same_with_no_atom_moved_eV": 4.34, "element_as": "fcc Al (space group Fm-3m)", "change_of_net_moment_muB": -3.0}, "structure": {"cell": {"a": 5.72}, "sites": [["Co", "8c", 0.25, 0.25, 0.25], ["V", "4a", 0, 0, 0], ["Al", "4b", 0.5, 0.5, 0.5]], "relaxed_in": "r²SCAN", "starting_structure": "a calculated one from the Materials Project"}, "ground_state": {"method": "r²SCAN", "program": "dft", "energy_above_hull_meV_per_atom": 0, "magnetic_order": "ferromagnetic"}, "notes_on_the_results": {"notes": ["Relaxing moves the nearest atoms: 8 Co by 0.06 Å inwards; 6 V by 0.04 Å inwards.", "A learned potential (PET-OMat) gave DFT its first guess, and found no other low minimum by pushing the atoms around this vacancy."]}, "run_times": {"this_property": ["The learned potential PET-OMat, relaxations of a supercell with a vacancy (63 atoms, 1 defect position): 27 s on 16 vCPUs (AMD EPYC).", "r²SCAN relaxation in a fixed cell (63 atoms, 3×3×3 k-mesh, spin-polarised, 4 steps): 4 s on one H100 GPU.", "r²SCAN relaxation in a fixed cell (64 atoms, 3×3×3 k-mesh, spin-polarised, 4 steps): 58 s on 16 vCPUs (AMD EPYC).", "r²SCAN single point, 2 runs (4 atoms, spin-polarised): 3 s (432 k-points) and 16 s (3,456 k-points) on 4 vCPUs (Intel Xeon).", "r²SCAN single point, 2 runs (63 atoms, spin-polarised): 18 s (3×3×3 k-mesh) and 1.8 min (6×6×6 k-mesh) on 16 vCPUs (AMD EPYC).", "Together these used 58 vCPU-minutes and 4 s of an H100.", "Its runs, timed or not, include those on the perfect crystal, but not any shared ones behind its element's energy."]}}